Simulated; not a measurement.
{"formula": "Ca5Sn3H", "space_group": "I4/mcm", "property": "Mössbauer parameters", "of": {"nucleus": "119Sn"}, "method": {"name": "r²SCAN", "program": "dft", "known_error": "In our tests its isomer shifts missed 27 measured ones by 0.12 mm/s on average, and its splittings were typically a quarter off, and too large for tin(II)."}, "notes": ["The parameters are for atoms at rest. Velocities are for the γ ray of 23.87 keV. The splitting has the sign of eQVzz, for the excited level's tabulated quadrupole moment Q of −132 mb (Stone, IAEA, INDC(NDS)-0833, 2021). A site's number counts its element's sites in the structure's order.", "The hyperfine field rests on the calculated magnetic order, leaves out its orbital and dipolar parts, and isn't given as a value. At Sb in Pd₂MnSb it was 15% too large (Phys. Rev. C 13, OSTI 7362589).", "The isomer shift is against CaSnO₃ or SnO₂, from the density at the nucleus by a straight line that is fitted to the measured shifts of 27 sites. How well it ranks similar crystals hasn't been tested.", "Spin–orbit coupling is left out, which can move the gradients at and beside Sn. In our tests it moved some heavy elements' by next to nothing, and Bi's in Bi₂Se₃ by over half.", "The gradients are those of the magnetic state, whose order, uneven filling of the orbitals or slight distortion can give a site a gradient or an asymmetry that the structure's symmetry forbids."], "caution": "The crystal's structure or ground state is in some doubt; see the notes after the results.", "structure": {"cell": {"a": 8.163, "c": 14.96}, "sites": [["Ca", "4c", 0, 0, 0], ["Ca", "16l", 0.1617, 0.6617, 0.1517], ["Sn", "4a", 0, 0, 0.25], ["Sn", "8h", 0.3742, 0.8742, 0], ["H", "4b", 0, 0.5, 0.25]], "relaxed_in": "r²SCAN", "starting_structure": "a calculated one from the Materials Project"}, "values": {"sites": {"Sn1": {"isomer_shift_mm_per_s": 1.83, "quadrupole_splitting_mm_per_s": -0.8, "Vzz_1e21_V_per_m2": 9.7, "asymmetry": 0, "Vzz_axis": "along c (towards a neighbouring Ca)", "contact_hyperfine_field_T": null}, "Sn2": {"isomer_shift_mm_per_s": 1.93, "quadrupole_splitting_mm_per_s": -1.31, "Vzz_1e21_V_per_m2": 15.6, "asymmetry": 0.24, "Vzz_axis": "at right angles to c (towards a neighbouring Sn)", "contact_hyperfine_field_T": null}}, "mean_isomer_shift_mm_per_s": 1.9}, "ground_state": {"method": "r²SCAN", "program": "dft", "energy_above_hull_meV_per_atom": 0, "magnetic_order": "ferromagnetic", "kind_of_order_is_decided_in_this_method": false}, "notes_on_the_results": {"notes": ["At Sn1 the calculation gives a contact hyperfine field of +0.3 T, counted as positive along the crystal's net spin moment.", "At Sn2 the calculation gives a contact hyperfine field of −0.5 T, counted as positive along the crystal's net spin moment.", "By Löwdin's projections, Sn1's valence shell holds 1.47 s and 3.65 p electrons, of which the p orbital along the axis of Vzz holds 1.14 electrons, and the two across it 1.25 each on average; Sn2's valence shell holds 1.43 s and 3.39 p electrons, of which the p orbital along the axis of Vzz holds 0.91 electrons, and the two across it 1.24 each on average. These counts move charge from anions to cations, so they compare only between sites with like neighbours, and to about 0.03 electron. In our tests such counts followed large changes of a gradient, but not always those of about 10%. In a few test crystals an s electron was worth about +3.6 mm/s of shift, and a p electron −0.4.", "The remaining notes are on the crystal's structure and ground state.", "The magnetic order is undecided, since the lowest states are too close to rank with confidence. DFT often gives a metal weak moments that the real one lacks, so this one's may not be real."]}, "run_times": {"this_property": ["r²SCAN single point with electric field gradients, 2 runs (18 atoms, spin-polarised): 39 s (200 k-points) and 59 s (432 k-points) on 16 vCPUs (AMD EPYC).", "r²SCAN single point (18 atoms, 200 k-points, spin-polarised): 62 s on 16 vCPUs (AMD EPYC).", "Together these used 43 vCPU-minutes."]}}